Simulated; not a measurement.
{"formula": "CuAuSeS3", "space_group": "P2_1/m", "property": "Mössbauer parameters", "of": {"nucleus": "197Au"}, "method": {"name": "r²SCAN", "program": "dft", "known_error": "Those of linear gold(I) were 11 to 38% too small, and those of square-planar gold(III) up to 1.9 mm/s off, most of all where the measured one is near zero."}, "notes": ["Spin–orbit coupling is left out, which can move the gradients at and beside Au. In our tests it moved some heavy elements' by next to nothing, and Bi's in Bi₂Se₃ by over half.", "The remaining notes are on the crystal's structure and ground state.", "r²SCAN puts Cu's and Ag's filled d levels too high, so such a compound's gap is typically 0.6 to 1.1 eV too narrow, and can close."], "values": {"sites": {"Au": {"isomer_shift_mm_per_s": null, "quadrupole_splitting_mm_per_s": 2.36, "Vzz_1e21_V_per_m2": 22.2, "asymmetry": 0.13, "Vzz_axis": "at 89° to its shortest bond (to S)"}}}, "structure": {"cell": {"a": 4.621, "b": 6.937, "c": 7.746, "beta": 96.67}, "sites": [["Cu", "2e", 0.4333, 0.25, 0.3497], ["Au", "2a", 0, 0, 0], ["Se", "2e", 0.6463, 0.25, 0.0762], ["S", "2e", 0.5919, 0.25, 0.6392], ["S", "4f", 0.1271, 0.5137, 0.3071]], "relaxed_in": "r²SCAN", "starting_structure": "a calculated one from the Open Quantum Materials Database"}, "ground_state": {"method": "r²SCAN", "program": "dft", "energy_above_hull_meV_per_atom": 47, "magnetic_order": "none"}, "notes_on_the_results": {"notes": ["The parameters are for atoms at rest. Velocities are for the γ ray of 77.3 keV. The splitting has the sign of eQVzz, for the ground level's tabulated quadrupole moment Q of +547 mb (Stone, IAEA, INDC(NDS)-0833, 2021).", "At Au the isomer shift comes out as +1.87 mm/s.", "By Löwdin's projections in the DFT code, Au's d orbitals hold 9.44 electrons, and dxy + dx²−y² − (dxz + dyz)/2 − dz² is −0.38, with z along the axis of Vzz. These counts move charge from anions to cations, so they compare only between sites with like neighbours, and to about 0.03 electron. A positive imbalance makes Vzz more positive, but uneven p orbitals, which aren't counted, often outweigh it.", "The isomer shift is against a source in Pt, from the density at the nucleus by a straight line that is fitted to the measured shifts of 12 sites. It misses those by nearly a fifth of their range, so the shift isn't given as a value."]}, "run_times": {"this_property": ["r²SCAN single point with electric field gradients (12 atoms, 160 k-points): 42 s on 4 vCPUs (Intel Xeon).", "r²SCAN single point (12 atoms, 160 k-points): 33 s on 4 vCPUs (AMD EPYC).", "Together these used 5.0 vCPU-minutes."]}}